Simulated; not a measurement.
{"formula": "Nb14S5", "space_group": "Pnma", "property": "Bader charges", "method": {"name": "r²SCAN, with Bader's analysis of the density", "program": "our DFT code", "known_error": "In our tests on over 100 crystals, our DFT code's and VASP's mean charges of an element differed by 0.01 e in the median, and by about 0.3 e at most, in perchlorates, where our DFT code's match a calculation with all the electrons."}, "notes": ["Sites are numbered by element in the order of the structure's list, and are given only where an element's atoms differ by 0.05 e or more.", "A Bader charge is not an oxidation state: in a salt it's usually smaller, and in an alloy it also counts how the atoms share the space.", "Our own script averages the atoms' charges, and gives any maximum of the density on a bond between two like atoms of a non-metal or metalloid to those atoms.", "Electrons between the atoms, as in an electride, count as an atom's unless the density has a maximum there."], "structure": {"cell": {"a": 18.58, "b": 3.39, "c": 19.852}, "sites": [["Nb", "4c", 0.0079, 0.25, 0.2265], ["Nb", "4c", 0.102, 0.25, 0.3645], ["Nb", "4c", 0.1188, 0.25, 0.8333], ["Nb", "4c", 0.1385, 0.25, 0.5201], ["Nb", "4c", 0.1705, 0.25, 0.1516], ["Nb", "4c", 0.201, 0.25, 0.6779], ["Nb", "4c", 0.2553, 0.25, 0.2963], ["Nb", "4c", 0.2813, 0.25, 0.9195], ["Nb", "4c", 0.2986, 0.25, 0.5346], ["Nb", "4c", 0.3597, 0.25, 0.758], ["Nb", "4c", 0.43, 0.25, 0.1211], ["Nb", "4c", 0.4488, 0.25, 0.6155], ["Nb", "4c", 0.4502, 0.25, 0.4486], ["Nb", "4c", 0.4668, 0.25, 0.9558], ["S", "4c", 0.0966, 0.25, 0.034], ["S", "4c", 0.2892, 0.25, 0.0799], ["S", "4c", 0.3223, 0.25, 0.411], ["S", "4c", 0.3786, 0.25, 0.2386], ["S", "4c", 0.4857, 0.25, 0.8224]], "relaxed_in": "r²SCAN", "starting_structure": "a measured one from the Crystallography Open Database"}, "values": {"mean_charges_e": {"Nb": 0.52, "S": -1.46}, "charges_of_unlike_sites_e": {"Nb1": 0.6, "Nb2": 0.33, "Nb3": 0.86, "Nb4": 0.35, "Nb5": 0.33, "Nb6": 0.78, "Nb7": 0.36, "Nb8": 0.53, "Nb9": 0.93, "Nb10": 0.24, "Nb11": 0.69, "Nb12": 0.31, "Nb13": 0.77, "Nb14": 0.21, "S1": -1.43, "S2": -1.56, "S3": -1.42, "S4": -1.44, "S5": -1.45}, "mean_basin_volumes_Å3": {"Nb": 16.3, "S": 16.8}}, "ground_state": {"method": "r²SCAN", "program": "our DFT code", "energy_above_hull_meV_per_atom": 0, "magnetic_order": "none"}, "run_times": {"this_property": ["Our DFT code, r²SCAN single point with Bader charges (76 atoms, 72 k-points): 4.6 min on 16 vCPUs (AMD EPYC)."]}}